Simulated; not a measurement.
{"material": "amorphous B₄₅N₄₀H₁₅ at 2.411 g/cm³", "nominal_atomic_percent": {"B": 45.0, "H": 15.0, "N": 40.0}, "how_its_cells_were_made": "Learned potentials (NEPs) cooled 6 melts of about 112 atoms (starting temperature 4000 K) at 8.8 to 140 K/ps, at the stated density. Of several coolings of each, the amorphous one of lowest energy was annealed by the learned potential PET-MAD. The amorphous ones were 5 from NEP89. VASP, in r²SCAN+rVV10 without spin, then relaxed each glass's atoms at 0 K. Springs hindered gas molecules from forming while it was hot. The density is an input. So fast a quench leaves far more dangling bonds than a real film has, and the composition may really crystallise or unmix.", "remarks": ["Some of these results are doubtful; see the notes after them."], "cell": "Number 5 of 5. One cell's values scatter about the glass's.", "atoms_in_the_cell": {"B": 50, "H": 17, "N": 45}, "structure": {"method": "A learned potential's quench, last relaxed in r²SCAN+rVV10 by our DFT code.", "cubic_cell_side_angstrom": 9.353, "positions_angstrom": {"B": [[2.81, 8.67, 5.21], [5.26, 1.35, 9.23], [6.18, 0.76, 7.96], [8.31, 3.31, 4.26], [4.49, 3.99, 5.79], [5.56, 6.92, 2.27], [5.18, 9.1, 3.58], [4.28, 2.87, 7.77], [2.47, 6.25, 0.16], [5.85, 2.34, 4.65], [4.01, 6.82, 0.17], [7.99, 5.94, 7.61], [2.71, 1.02, 7.2], [2.2, 3.01, 2.67], [4.11, 1.1, 2.09], [6.76, 5.64, 0.49], [2.55, 5.72, 3.2], [6.98, 4.82, 5.4], [8.93, 6.16, 0.71], [8.04, 8.16, 1.98], [7.58, 0.96, 3.28], [5.54, 3.59, 0.53], [3.13, 6.2, 5.46], [3.41, 2.88, 0.66], [0.07, 2.03, 0.8], [2.24, 7.45, 1.21], [5.67, 8.65, 0.61], [0.07, 8.61, 3.77], [1.88, 4.84, 0.83], [0.76, 7.29, 7.61], [0.76, 5.22, 4.66], [2.31, 9.07, 8.3], [8.56, 1.86, 7.9], [0.34, 4.1, 2.06], [6.59, 7.2, 4.5], [7.28, 5.3, 3.03], [8.76, 1.12, 5.47], [2.54, 8.71, 3.51], [0.6, 7.19, 3.0], [0.01, 4.09, 8.66], [8.41, 7.89, 5.98], [2.14, 3.37, 8.06], [6.58, 0.15, 5.54], [3.03, 7.62, 7.57], [2.96, 1.89, 4.89], [0.77, 1.69, 3.37], [0.33, 3.38, 6.36], [1.09, 0.11, 1.51], [8.08, 0.22, 0.15], [6.08, 4.49, 7.66]], "H": [[5.76, 3.41, 1.68], [7.57, 0.89, 5.84], [7.76, 3.47, 2.23], [5.63, 8.6, 8.72], [0.17, 9.26, 7.76], [2.0, 5.62, 7.5], [0.88, 8.95, 5.79], [8.51, 4.71, 8.01], [3.11, 9.22, 1.07], [0.17, 5.98, 3.78], [4.18, 3.28, 3.88], [4.72, 0.54, 6.47], [7.27, 1.56, 2.27], [7.4, 7.72, 0.15], [3.75, 5.58, 3.07], [4.91, 5.89, 6.32], [4.23, 7.16, 8.23]], "N": [[7.66, 0.75, 8.27], [1.85, 4.55, 2.4], [5.06, 0.64, 1.06], [6.51, 5.83, 1.96], [4.93, 7.41, 1.05], [1.02, 3.98, 7.5], [7.07, 5.81, 4.35], [6.07, 4.61, 9.12], [7.23, 8.55, 0.81], [2.21, 8.93, 0.69], [0.93, 8.62, 7.91], [5.72, 0.59, 6.64], [4.62, 2.66, 9.19], [4.28, 5.4, 5.69], [1.98, 2.37, 4.02], [8.89, 2.73, 9.02], [0.68, 2.6, 2.01], [9.12, 2.04, 6.59], [8.7, 1.8, 4.09], [6.85, 3.36, 4.85], [8.25, 4.12, 2.85], [6.93, 5.23, 6.82], [2.87, 0.69, 5.79], [6.16, 0.86, 4.18], [3.0, 2.47, 7.31], [3.13, 7.56, 6.06], [2.13, 7.24, 2.69], [4.34, 2.84, 4.79], [9.31, 0.61, 0.78], [8.92, 6.87, 6.87], [7.78, 6.32, 9.1], [2.0, 6.52, 8.0], [0.27, 4.86, 0.62], [1.22, 0.2, 2.99], [3.38, 2.37, 1.96], [9.32, 8.98, 5.34], [9.34, 4.1, 5.15], [2.45, 3.68, 0.06], [2.1, 5.6, 4.69], [5.65, 7.7, 3.5], [5.15, 3.63, 7.03], [9.03, 7.08, 1.8], [8.14, 8.95, 3.11], [7.04, 8.06, 5.53], [3.88, 0.12, 3.13]]}}, "density": {"method": "It's an input.", "g_per_cm3": 2.41}, "pressure": {"method": "The static pressure at that density, in r²SCAN+rVV10 by our DFT code.", "known_error": "It was within 1.5 GPa of VASP's in 19 films. It depends on the quench, and isn't a prediction of a deposited film's stress.", "gpa": 2.6}, "thermal_conductivity": {"method": "Calculated by the harmonic theory of Allen and Feldman, in r²SCAN+rVV10 without spin, by our plane-wave PAW DFT code. That relaxed the cell's atoms again at its volume, to 0.003 eV/Å, and found its force constants by perturbation theory, at 500 eV and the k-point (¼, ¼, ¼). They were interpolated to 4×4×4 wavevectors, with the long-ranged forces of the Born charges. A mode's diffusivity sums its couplings to the others by the heat flux, and we gave that sum's delta function a Gaussian's standard deviation of 2.4 meV, which is four spacings of the lower half of the modes. The modes have Bose–Einstein statistics, and the structure is frozen at every temperature. Anharmonicity, the long free paths of sound waves, any electrons' heat and a film's interfaces are left out.", "known_error": "It failed its check, and can read far too low. For 17 films of silicon nitride, silicon and carbon at room temperature, it gave a median 0.7 of the measured value, and 0.4 to 1.0 for eight in ten. It told them apart no better than one constant does. Hydrogenated silicon came out at a third of the measured value, and a bulk diamond-like carbon at under a tenth. Three carbon films read 0.8 to 1.5 at room temperature, and 0.4 to 0.9 at 100 K.", "cautions": ["Some of these results are doubtful; see the notes after them."], "at_300_k_w_per_m_k": 1.52, "along_x_y_and_z_at_300_k_w_per_m_k": [1.28, 1.62, 1.66], "by_temperature_w_per_m_k": {"100 K": 0.395, "150 K": 0.708, "200 K": 1.01, "250 K": 1.29, "300 K": 1.52, "400 K": 1.87, "500 K": 2.11, "600 K": 2.27}, "notes_on_the_results": {"cautions": ["In this cell, halving or doubling the Gaussian changes the value at 100 K by 21%."]}}, "dielectric_response": {"method": "Perturbation theory in r²SCAN+rVV10 by our DFT code, on a shifted 2×2×2 mesh, with the ions' part from the harmonic modes at Γ. One soft mode can dominate that part in a cell.", "known_error": "These weren't checked against measurements, and defect levels in a quenched cell's gap can inflate them. In 16 cells the electronic constant was a median 7% above that of a method in VASP, and the static one 11%.", "electronic_dielectric_constant": 4.53, "static_dielectric_constant": 7.45, "mean_born_charges_e": {"B": 1.89, "H": -0.02, "N": -2.1}}, "notes_on_the_results": {"remarks": ["1 of the 6 melts ended with crystallites or stacked layers, and is left out."]}, "run_times": ["r²SCAN+rVV10 relaxation, perturbation theory with a field and Allen–Feldman sums in our DFT code (112 atoms): 469 s on 16 vCPUs (AMD EPYC)."]}